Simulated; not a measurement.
{"formula": "YPdAuSi2", "space_group": "I-4m2", "property": "Mössbauer parameters", "of": {"nucleus": "197Au"}, "method": {"name": "r²SCAN", "program": "dft", "known_error": "Those of linear gold(I) were 11 to 38% too small, and those of square-planar gold(III) up to 1.9 mm/s off, most of all where the measured one is near zero."}, "notes": ["Spin–orbit coupling is left out, which can move the gradients at and beside Au. In our tests it moved some heavy elements' by next to nothing, and Bi's in Bi₂Se₃ by over half.", "The line was fitted to shifts from −1.47 to +2.45 mm/s, so one outside that range may be further off."], "values": {"sites": {"Au": {"isomer_shift_mm_per_s": null, "quadrupole_splitting_mm_per_s": -0.37, "Vzz_1e21_V_per_m2": -3.47, "asymmetry": 0, "Vzz_axis": "along c"}}}, "structure": {"cell": {"a": 4.162, "c": 10.147}, "sites": [["Y", "2a", 0, 0, 0], ["Pd", "2c", 0, 0.5, 0.25], ["Au", "2d", 0, 0.5, 0.75], ["Si", "4e", 0, 0, 0.3868]], "relaxed_in": "r²SCAN", "starting_structure": "a calculated one from the Open Quantum Materials Database"}, "ground_state": {"method": "r²SCAN", "program": "dft", "energy_above_hull_meV_per_atom": 0, "magnetic_order": "none"}, "notes_on_the_results": {"notes": ["The parameters are for atoms at rest. Velocities are for the γ ray of 77.3 keV. The splitting has the sign of eQVzz, for the ground level's tabulated quadrupole moment Q of +547 mb (Stone, IAEA, INDC(NDS)-0833, 2021).", "At Au the isomer shift comes out as +2.57 mm/s.", "By Löwdin's projections in the DFT code, Au's d orbitals hold 9.55 electrons, and dxy + dx²−y² − (dxz + dyz)/2 − dz² is +0.02, with z along the axis of Vzz. These counts move charge from anions to cations, so they compare only between sites with like neighbours, and to about 0.03 electron. A positive imbalance makes Vzz more positive, but uneven p orbitals, which aren't counted, often outweigh it.", "The isomer shift is against a source in Pt, from the density at the nucleus by a straight line that is fitted to the measured shifts of 12 sites. It misses those by nearly a fifth of their range, so the shift isn't given as a value."]}, "run_times": {"this_property": ["r²SCAN single point with electric field gradients (5 atoms, 4,608 k-points): 84 s on 4 vCPUs (Intel Xeon).", "r²SCAN single point with electric field gradients on a coarser k-mesh as a check (5 atoms, 2,025 k-points): 25 s on 4 vCPUs (Intel Xeon).", "r²SCAN single point (5 atoms, 972 k-points): 15 s on 4 vCPUs (AMD EPYC).", "Together these used 8.3 vCPU-minutes."]}}